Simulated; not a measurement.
{"property": "capture of carriers at a defect's level", "host": "silicon", "formula": "Si", "space_group": "Fd-3m", "defect": "C on a site of Si next to an interstitial Cl", "symbol": "C_Si–Cl_i", "level": "(+1/0)", "series": ["Capture at the levels of C_Si–Cl_i in silicon", "Capture at the (+1/0) level of C_Si in silicon, alone and with a neighbouring defect", "Capture at the (+1/0) level of Cl_i in silicon, alone and with a neighbouring defect"], "method": "Every value is calculated by DFT, and not measured, in our plane-wave PAW DFT code. Each is under its method's name: the screened hybrid HSE06; DD-r²SCAN, which is r²SCAN with a share of 1/ε∞ = 0.089 of unscreened exact exchange; the middle-range hybrid HISS; or plain r²SCAN, whose gap is too narrow. The cell has 216 sites, on r²SCAN's lattice, with a shifted 2×2×2 k-mesh and smooth cutoffs centred on 390 eV (HSE06, DD-r²SCAN, HISS and r²SCAN). Each charge's start came from a search of many sites, shapes and spins in r²SCAN and HSE06, on an earlier build. HSE06 relaxed those starts. To find two states that a downhill path joins, one charge's structure is then given the other charge and relaxed. Each method relaxed both states at those spins, and followed each along the line through the minima, with closed shells kept unpolarised. Lower electronic states were searched for at both minima's structures, and not at the other points. The points take a looser SCF tolerance than the default, which moved a test's energy by under 0.2 meV. Where the carrier leaves its orbital on the defect, the difference of the two curves is extended as a straight line. Levels have Kumagai and Oba's correction (Phys. Rev. B 89, 195205), and count from that method's own band edges. Cross-sections follow Alkauskas, Yan and Van de Walle (Phys. Rev. B 90, 075202), on each method's anharmonic curves. All take HSE06's electron–phonon coupling with the bands within 26 meV of the edge, uncorrected for the cell's charge, and a point charge's Sommerfeld factor at HSE06's harmonic mean mass. That analysis is by our own code. There is no spin–orbit coupling, dispersion term, vibrational entropy or narrowing of the gap by vibrations.", "lab_check": {"result": "This kind missed most of the marks that were set before it was compared with measurements. Only its levels passed. The figures are HSE06's, mostly for Si, Ge and GaN, and no gate oxide or silicon nitride was checked.", "levels": "Passed in HSE06 and DD-r²SCAN, and missed in the other two. 55 of 57 were found, and missed by 0.13 eV on average (10% of the gap), and by up to 0.67. DD-r²SCAN's missed by 0.13, HISS's by 0.18 and r²SCAN's by 0.28. Differences within a host missed by 0.14 eV, which is 90% of their mean size, though those over 0.2 eV had the right sign in 93% of pairs. The only three in oxides (Ga₂O₃ and ZnO) were all about 0.4 eV too shallow (34 to 71% of their depth). HSE06's gaps of GaN and AlN are 8% too narrow, and the other hybrids' 5 to 16% too wide. Oxides' gaps may be further off.", "relaxation_energies": "Missed. 20 were too large by 0.17 eV on average (53% of the measured mean), as an offset and not a factor, and the other hybrids' were larger still. In GaN about 0.07 eV of that comes from how the measured ones are defined. Changes within a host were good to 28%, and those over 0.1 eV had the right sign in 96% of pairs. Ten phonon energies were 37% too low, largely as they leave out the ions beyond the cell.", "light": "Missed. All 16 energies were too low, by 0.45 eV on average (17%; DD-r²SCAN's missed by 12% and HISS's by 11%) and by up to 1.3 in ZnO, though changes over 0.2 eV within a host all had the right sign. Ten widths in GaN were within 11% on average, but their order was unreliable.", "cross_sections": "Missed badly. 30 of 44 got a value. The 16 that release under three times their relaxation energy were off by a median factor of 10, and by up to 10⁵. The other 14 were off by a median factor of about 6,000, and by up to 10¹⁰ or more, nearly all too low, as were all 7 at attractive centres.", "barriers": "Missed. The cross-sections' own had a value for only 11, which missed by 0.02 eV on average, or as much as their size. Of the 16 classical barriers on the curves, 8 were under 0.1 eV, and the rest were 0.12 to 2.3 eV. So a high barrier or a small cross-section here doesn't show that the real capture is slow."}, "known_error": "A random sample, of 69 levels of 25 defects, was repeated in HSE06 in a cell about twice as large, at one k-point. In gaps over 2 eV the levels moved by 0.3% of the gap on average, the relaxation energies by 1.5% of their mean and the barriers by 5% of theirs. In narrower gaps those were 1.3%, 7% and 27%, the last mostly in a few cases. Cross-sections typically moved under twofold, but at worst by over 10⁵ (in Ge). By the later, fuller set of those repeats, about one in nine distances between the minima, and one in seven Huang–Rhys factors, moved by 10% or more. Searching 26 crossings in all coordinates changed their barriers by about 20% of their mean, and lowered 5 by over 0.1 eV. In a small cell, VASP's HSE06 repeated 172 sums of the two relaxation energies to 0.3% of their mean in the wider gaps, and to 0.5% in the narrower. In one more it ended in another electronic state, and was 55% higher. A barrier that rests on an extended curve is rough. Searching 61 defects again, with three times the random moves, found a lower state at 7 of their 183 stable charges (4%).", "definitions": "Q is the mass-weighted distance along the straight line from the higher charge's minimum (x = 0) to the lower's (x = 1). A charge's relaxation energy is its energy at the other's structure above its own minimum. Its phonon energy is from the cell's curvature along Q about that minimum, and its Huang–Rhys factor counts the phonons in its relaxation. A barrier on the curves is the least classical energy at which the two states meet, with the carrier at its band's edge. Tunnelling or a crossing off the line can make a real activation energy far lower, and a repulsive centre's field adds to it. Marcus's is (released − λ)²/4λ, for the mean relaxation energy λ, where the two are within twofold. A capture is inverted if it releases more than the final charge's relaxation energy. Light's energies are vertical ones, between the level and that band's edge. They're given where they lie in the gap and both charges keep the carrier on the defect, and don't show that it glows. A width is at half height, for a Gaussian. It takes one vibration along the line for all those in the cell, and so is narrower than they would give wherever soft and stiff ones both take part. A cross-section is for direct capture by many phonons alone, into one final structure, and is the coefficient over √(3kT/m), with the density-of-states mass. It leaves out capture through excited or hydrogen-like states, other vibrations, Auger capture and light, so a real one can be far larger. The carrier is taken to be in its band, though many oxides trap holes by themselves. A host's atom between the sites, with an empty site beside it, has sometimes just swung aside by about 1 Å, with its bonds whole. A small v is a vacancy.", "notes_with_values_in_HSE06_unless_they_name_another_method": ["Some of these results are doubtful; see the notes after them."], "band_gap_eV": {"HSE06": 1.14, "DD-r²SCAN": 1.15, "HISS": 1.42, "r²SCAN": 0.77}, "level_above_valence_band_eV": {"HSE06": 0.94, "DD-r²SCAN": 0.86, "HISS": 1.21, "r²SCAN": 0.61}, "distance_between_the_minima_u½Å": {"HSE06": 1.62, "DD-r²SCAN": 1.61, "HISS": 1.78, "r²SCAN": 1.47}, "longest_move_of_an_atom_Å": {"HSE06": 0.21, "DD-r²SCAN": 0.22, "HISS": 0.23, "r²SCAN": 0.2}, "states": [{"charge": 1, "net_spin_μB": 0, "structure_in_HSE06": "One C lies on a 4-fold site of Si, with 4 Si at 1.92 to 2.03 Å. One Cl lies between the sites, with 3 Si at 2.14 to 2.76 Å. Those two atoms are 3.22 Å apart. Of the host's other atoms, these have drawn apart: Si–Si from 2.36 to 4.01 Å.", "relaxation_energy_eV": {"HSE06": 0.21, "DD-r²SCAN": 0.22, "HISS": 0.27, "r²SCAN": 0.17}, "phonon_energy_meV": {"HSE06": 27, "DD-r²SCAN": 29, "HISS": 28, "r²SCAN": 28}, "Huang_Rhys_factor": {"HSE06": 7.7, "DD-r²SCAN": 7.8, "HISS": 9.6, "r²SCAN": 6.3}}, {"charge": 0, "net_spin_μB": 1, "structure_in_HSE06": "One C lies on a 4-fold site of Si, with 4 Si at 1.96 to 2.00 Å. One Si lies between the sites, with 1 C at 1.96 Å, 1 Cl at 2.26 Å and 3 Si at 2.38 to 2.69 Å. One Cl lies between the sites, with 3 Si at 2.13 to 2.76 Å. A 4-fold site of Si is empty, 2.52 Å from the C, 1.10 Å from the Si and 1.30 Å from the Cl.", "relaxation_is_a_rough_one_from_an_extended_curve_in": "HSE06, DD-r²SCAN, HISS and r²SCAN", "relaxation_energy_eV": {"HSE06": 0.13, "DD-r²SCAN": 0.16, "HISS": 0.16, "r²SCAN": 0.11}, "phonon_energy_meV": {"HSE06": 22, "DD-r²SCAN": 24, "HISS": 23, "r²SCAN": 22}, "Huang_Rhys_factor": {"HSE06": 5.7, "DD-r²SCAN": 6.5, "HISS": 7.0, "r²SCAN": 4.8}}], "electron_capture": {"reaction": "C_Si–Cl_i(+1) + e⁻ → C_Si–Cl_i(0)", "centre": "attractive", "energy_released_eV": {"HSE06": 0.2, "DD-r²SCAN": 0.29, "HISS": 0.22, "r²SCAN": 0.16}, "barrier_rests_on_an_extended_curve_in": "HSE06, DD-r²SCAN, HISS and r²SCAN", "barrier_on_the_curves_eV": {"HSE06": 0.02, "DD-r²SCAN": 0.04, "HISS": 0.01, "r²SCAN": 0.01}, "Marcus's_barrier_eV": {"HSE06": 0.0, "DD-r²SCAN": 0.01, "HISS": 0.0, "r²SCAN": 0.0}, "absorbed_light_that_frees_the_carrier_eV": {"HSE06": 0.41, "DD-r²SCAN": 0.52, "HISS": 0.49, "r²SCAN": 0.34}, "doubts_on_the_cross_section": "A value over 1.3e-13 cm² passes what s-wave scattering allows at 300 K, so it only shows that the capture is very fast.", "direct_multiphonon_cross_section_at_300_K_cm²": {"HSE06": 7.7e-13, "DD-r²SCAN": 3.5e-13, "HISS": 9.7e-13, "r²SCAN": 7.6e-13}, "its_range_among_the_hybrids_in_decades": 0.4, "in_HSE06": {"coupling_eV_per_u½Å": 0.064, "coupling_taken_at": "C_Si–Cl_i(0)", "Sommerfeld_factor_at_300_K": 7.4, "coefficient_at_300_K_cm³_per_s": 1.6e-05, "cross_section_cm²": {"150 K": 1.4e-12, "450 K": 5.2e-13}, "its_activation_energy_near_300_K_eV": -0.02}}, "hole_capture": {"reaction": "C_Si–Cl_i(0) + h⁺ → C_Si–Cl_i(+1)", "centre": "neutral", "energy_released_eV": {"HSE06": 0.94, "DD-r²SCAN": 0.86, "HISS": 1.21, "r²SCAN": 0.61}, "barrier_rests_on_an_extended_curve_in": "HSE06", "barrier_on_the_curves_eV": {"HSE06": 1.5, "DD-r²SCAN": 1.12, "HISS": "over 2.5", "r²SCAN": 0.38}, "Marcus's_barrier_eV": {"HSE06": 0.88, "DD-r²SCAN": 0.58, "HISS": 1.12, "r²SCAN": 0.39}, "emitted_light_eV": {"HSE06": 0.73, "DD-r²SCAN": 0.63, "HISS": 0.94, "r²SCAN": 0.44}, "its_width_at_0_K_eV": {"HSE06": 0.18, "DD-r²SCAN": 0.18, "HISS": 0.2, "r²SCAN": 0.16}, "doubts_on_the_cross_section": "In HSE06 the capture releases over three times its relaxation energy, where one vibration gives far too little, and other routes usually take over.", "direct_multiphonon_cross_section_at_300_K_cm²": {"HSE06": "under 1e-24", "DD-r²SCAN": 6.2e-23, "HISS": "under 1e-24", "r²SCAN": 2.3e-19}, "in_HSE06": {"coupling_eV_per_u½Å": 0.0089, "coupling_taken_at": "C_Si–Cl_i(0)", "Sommerfeld_factor_at_300_K": 1.0}}, "agreement_between_methods": {"the_level_lies": {"in the gap's upper half": "HSE06, DD-r²SCAN, HISS and r²SCAN"}, "the_lower_barrier_on_the_curves_is": {"the electron's": "HSE06, DD-r²SCAN, HISS and r²SCAN"}, "the_electron's_capture_is": {"inverted": "HSE06, DD-r²SCAN, HISS and r²SCAN"}, "the_hole's_capture_is": {"inverted": "HSE06, DD-r²SCAN, HISS and r²SCAN"}, "range_of_λ_among_the_hybrids_as_percent_of_its_mean": 25}, "atoms_in_HSE06": {"orbital_that_takes_the_carrier": "By Löwdin's projections at x = 0.5 and one k-point, which can make like atoms differ, it has 21% on Si1 (mostly p) and 7% on Si6 (mostly p), and 14% on the half of the atoms that is furthest from the defect.", "bonds_and_near_distances_that_change_most_Å_from_+1_to_0": ["Si1–Cl1 2.137 → 2.262", "C1–Si1 1.923 → 1.961", "Si3–C1 2.018 → 1.986", "Si4–C1 2.027 → 1.995", "Si5–Cl1 2.156 → 2.133", "Si6–Si8 2.411 → 2.392"], "columns": "atom | place at x = 0, in Å from the defect's middle | move to x = 1, in Å | moments at x = 0 and 1, in μB", "nearest_atoms": ["Cl1 | -1.34 -0.35 0.82 | 0.11 0.08 -0.06 | 0.00 0.02", "C1 | 1.34 0.35 -0.82 | 0.02 0.05 -0.03 | 0.00 0.04", "Si1 | 0.48 -1.15 0.03 | 0.13 -0.11 -0.13 | 0.00 0.20", "Si2 | 2.49 -0.80 -2.00 | -0.01 -0.01 0.02 | 0.00 0.06", "Si3 | 2.41 1.52 0.41 | -0.01 0.01 -0.02 | 0.00 0.02", "Si4 | 0.07 1.52 -1.89 | 0.02 0.02 0.01 | 0.00 0.02", "Si5 | -1.96 0.87 2.49 | 0.02 -0.03 -0.04 | 0.00 0.02", "Si6 | -1.34 -2.46 -0.95 | -0.02 0.01 0.03 | 0.00 0.06", "Si7 | -3.06 1.97 0.72 | 0.01 -0.01 0.00 | 0.00 0.00", "Si8 | -2.77 -3.63 0.61 | -0.01 0.00 0.00 | 0.00 0.02", "Si9 | 3.92 0.41 -3.43 | -0.01 0.00 0.01 | 0.00 0.03"]}, "curves_in_HSE06": {"columns": "x | Q in u½Å | the cell's energy in eV above its own minimum, of C_Si–Cl_i(+1) | of C_Si–Cl_i(0). Brackets mark a point that the curve leaves out, as one charge's electrons are changing their state there or before it, and a dash one that wasn't obtained.", "points": ["-3.01 | -4.87 | 2.591 | –", "-2.24 | -3.63 | 1.407 | –", "-1.52 | -2.46 | 0.620 | (0.797)", "-0.79 | -1.27 | 0.157 | (0.338)", "0.00 | 0.00 | 0.000 | (0.116)", "0.25 | 0.40 | 0.014 | 0.072", "0.50 | 0.81 | 0.056 | 0.035", "0.75 | 1.21 | 0.122 | 0.009", "1.00 | 1.62 | 0.210 | 0.000", "1.99 | 3.22 | 0.751 | 0.170", "2.84 | 4.59 | 1.426 | 0.620", "3.70 | 5.99 | 2.352 | 1.418", "4.58 | 7.41 | (3.607) | 2.621"]}, "host_crystal": {"primitive_cell_Å": ["0.0000 2.7221 -2.7221", "-2.7221 -2.7221 0.0000", "0.0000 2.7221 2.7221"], "supercell_matrix": [[-3, -6, -3], [-3, 0, 3], [-3, 0, -3]], "nearest_image_Å": 16.3, "means_over_directions_in_HSE06": {"optical_permittivity": 11.22, "static_permittivity": 11.2}, "masses_of_one_band_and_valley_in_HSE06": {"electron": {"density_of_states": 0.32, "harmonic_mean": 0.26}, "hole": {"density_of_states": 0.57, "harmonic_mean": 0.22}}}, "notes_on_the_results": {"notes_with_values_in_HSE06_unless_they_name_another_method": ["In HISS the bound on the hole's barrier holds only on this straight line. Two parabolas with the mean relaxation energy would cross at under half that height, so a bent path may be far lower."]}, "run_times": ["HSE06 relaxation and search for lower electronic states in our DFT code, 3 runs (217 atoms): 34 to 48 s each on one H100.", "HSE06 in our DFT code: both charges' relaxations, the points of both curves, and the searches for lower electronic states (217 atoms): 352 s on one H100.", "HSE06 relaxation of the perfect supercell, and band edges in the primitive cell, in our DFT code (216 atoms): 16 s on one H200.", "HSE06 electron–phonon couplings with the band edges in our DFT code (217 atoms): 339 s on one H100.", "DD-r²SCAN in our DFT code: both charges' relaxations, the points of both curves, and the searches for lower electronic states (217 atoms): 502 s on one H100.", "DD-r²SCAN relaxation of the perfect supercell, and band edges in the primitive cell, in our DFT code (216 atoms): 20 s on one H200.", "HISS in our DFT code: both charges' relaxations, the points of both curves, and the searches for lower electronic states (217 atoms): 406 s on one H100.", "HISS relaxation of the perfect supercell, and band edges in the primitive cell, in our DFT code (216 atoms): 29 s on one H200.", "r²SCAN in our DFT code: both charges' relaxations, the points of both curves, and the searches for lower electronic states (217 atoms): 6,117 s on 32 vCPUs (Intel Xeon Platinum 8488C).", "r²SCAN relaxation of the perfect supercell, and band edges in the primitive cell, in our DFT code (216 atoms): 44 s on 32 vCPUs (AMD EPYC)."]}